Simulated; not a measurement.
{"formula": "LaY2ScSb4", "space_group": "P2/m", "property": "Mössbauer parameters", "of": {"nucleus": "121Sb"}, "method": {"name": "r²SCAN+rVV10", "program": "dft", "known_error": "In our tests its isomer shifts missed 16 measured ones by 0.5 mm/s on average, and its quadrupole couplings missed 83 measured ones of various elements, three of them Sb's, by 10% in the median."}, "notes": ["The parameters are for atoms at rest. Velocities are for the γ ray of 37.13 keV. The coupling is eQVzz, for the ground level's tabulated quadrupole moment Q of −543 mb (Stone, IAEA, INDC(NDS)-0833, 2021). A site's number counts its element's sites in the structure's order.", "The isomer shift is against InSb, from the density at the nucleus by a straight line that is fitted to the measured shifts of 16 sites. In our tests that line put InSb itself at +0.47 mm/s, and not at zero. How well it ranks similar crystals hasn't been tested.", "Spin–orbit coupling is left out, which can move the gradients at and beside Sb. In our tests it moved some heavy elements' by next to nothing, and Bi's in Bi₂Se₃ by over half."], "values": {"sites": {"Sb1": {"isomer_shift_mm_per_s": 1.28, "quadrupole_coupling_mm_per_s": 2.92, "Vzz_1e21_V_per_m2": -6.67, "asymmetry": 0.03, "Vzz_axis": "along its bonds to La and Y"}, "Sb2": {"isomer_shift_mm_per_s": 1.23, "quadrupole_coupling_mm_per_s": -2.99, "Vzz_1e21_V_per_m2": 6.81, "asymmetry": 0.03, "Vzz_axis": "along its bonds to Sc and Y"}}, "mean_isomer_shift_mm_per_s": 1.26}, "structure": {"cell": {"a": 7.586, "b": 4.39, "c": 7.602, "beta": 109.47}, "sites": [["La", "1a", 0, 0, 0], ["Y", "1f", 0, 0.5, 0.5], ["Y", "1g", 0.5, 0, 0.5], ["Sc", "1e", 0.5, 0.5, 0], ["Sb", "2m", 0.2641, 0, 0.7551], ["Sb", "2n", 0.2639, 0.5, 0.2544]], "relaxed_in": "r²SCAN+rVV10", "starting_structure": "a calculated one from the Alexandria database"}, "ground_state": {"method": "r²SCAN+rVV10", "program": "dft", "energy_above_hull_meV_per_atom": 45, "magnetic_order": "none"}, "notes_on_the_results": {"notes": ["By Löwdin's projections, Sb1's valence shell holds 1.57 s and 4.02 p electrons, of which the p orbital along the axis of Vzz holds 1.33 electrons, and the two across it 1.34 each on average; Sb2's valence shell holds 1.54 s and 3.97 p electrons, of which the p orbital along the axis of Vzz holds 1.33 electrons, and the two across it 1.32 each on average. These counts move charge from anions to cations, so they compare only between sites with like neighbours, and to about 0.03 electron. In our tests an imbalance of under 0.2 electron followed the gradient poorly. In a few test crystals an s electron was worth about −19 mm/s of shift, and a p electron +1."]}, "run_times": {"this_property": ["r²SCAN+rVV10 single point with electric field gradients, 2 runs (8 atoms): 15 s (840 k-points) and 50 s (1,760 k-points) on 16 vCPUs (AMD EPYC).", "r²SCAN+rVV10 single point (8 atoms, 384 k-points): 18 s on 16 vCPUs (AMD EPYC).", "Together these used 22 vCPU-minutes."]}}